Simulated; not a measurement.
{"formula": "Cu2MgSnSe4", "space_group": "I-4", "property": "lattice thermal conductivity", "of": {"temperature_K": 300}, "method": {"name": "the phonons' Boltzmann equation with three-phonon, four-phonon and isotope scattering, and wave-like tunnelling between branches, on forces from r²SCAN", "program": "The DFT code, phono3py 4.13 and FourPhonon 1.3, with our own scripts for the force constants", "known_error": "In our test of r²SCAN near 300 K on 44 crystals that are bonded in three dimensions, it lay typically 13% above single crystals' measured values and 50% above polycrystals', and one in ten was off by a factor of 2."}, "notes": ["The crystal is taken as perfectly ordered, and any mixing of its elements on one kind of site, as in a solid solution, would usually lower the conductivity, and greatly if their masses differ widely.", "The conductivity is a mean over directions, for the perfect lattice as it is at 0 K, whether or not that survives to this temperature.", "The force constants were fitted to the forces in 178 randomly displaced supercells, without the long-range forces of Born charges, for which the crystal's gap in r²SCAN is too narrow.", "The strongest bonds set the cubic forces' share, which says little of a loosely held atom.", "The carriers' medians are weighted by the heat that each mode carries, and that of the free path needn't be the product of the other two. These medians follow whichever modes still carry the heat, so more scattering can raise them.", "Branches are counted from the lowest at each wavevector.", "The phonons' mesh has 1,210 wavevectors, and a listed mode's share of the heat is that of all its equivalent wavevectors together. The modes nearest Γ also stand for the longer waves that the mesh misses, so their shares, and those of the lowest frequencies, depend on the mesh. The four-phonon rates are sampled at random, so the lifetime and share of a mode that is scattered mostly that way can be far off.", "Tunnelling between branches is in the conductivity, and is left out of the shares of the heat and of the medians.", "The grains' walls are taken to scatter every phonon. The values by axis within one grain have the bulk crystal's tunnelling.", "An element's sites are numbered in the order in which the structure lists them.", "Wavevectors q are in the reciprocal axes of the conventional cell.", "The values leave out spin–orbit coupling.", "The remaining notes are on the crystal's structure and ground state.", "r²SCAN puts Cu's and Ag's filled d levels too high, so such a compound's gap is typically 0.6 to 1.1 eV too narrow, and can close."], "structure": {"cell": {"a": 5.754, "c": 11.597}, "sites": [["Cu", "2a", 0, 0, 0], ["Cu", "2c", 0, 0.5, 0.25], ["Mg", "2b", 0, 0, 0.5], ["Sn", "2d", 0, 0.5, 0.75], ["Se", "8g", 0.2267, 0.25, 0.1239]], "relaxed_in": "r²SCAN", "starting_structure": "a calculated one from the Open Quantum Materials Database"}, "values": {"conductivity_W_per_m_K": 4.6, "conductivity_by_axis_W_per_m_K": {"a": 4.5, "b": 4.5, "c": 4.7}, "isotopically_pure_conductivity_W_per_m_K": 4.6, "conductivity_in_100_nm_grains_W_per_m_K": 2.0, "conductivity_by_axis_within_one_100_nm_grain_W_per_m_K": {"a": 2.0, "b": 2.0, "c": 2.0}, "frequency_below_which_heat_is_carried_in_100_nm_grains_cm-1": {"50%": 40, "90%": 81}, "percent_of_heat_by_the_lowest_three_branches_in_100_nm_grains": 74, "lattice_thermal_diffusivity_mm2_per_s": 2.8, "isochoric_heat_capacity_MJ_per_m3_K": 1.64, "heat_carriers": {"median_free_path_nm": 170, "median_speed_km_per_s": 2.2, "median_lifetime_ps": 62, "percent_of_heat_capacity_that_carries_half_the_heat": 0.34}, "frequency_below_which_heat_is_carried_cm-1": {"50%": 25, "90%": 63}, "percent_of_heat_by_frequency_cm-1": {"0 to 20": 32, "20 to 30": 26, "30 to 40": 17, "40 to 50": 11, "50 to 60": 4, "60 to 70": 4, "70 to 80": 3, "over 80": 5}, "percent_of_heat_by_branch": {"1": 34, "2": 33, "3": 22, "4": 1, "5": 2, "6": 2, "7 to 24": 7}, "modes_that_carry_the_most_heat": [{"branch": 3, "at": "q = (1/11, 0, 0)", "equivalent_wavevectors": 4, "frequency_cm-1": 20, "speed_km_per_s": 3.8, "lifetime_ps": 130, "percent_of_heat": 5.5}, {"branch": 2, "at": "q = (1/11, 0, 1/5)", "equivalent_wavevectors": 8, "frequency_cm-1": 19, "speed_km_per_s": 2.4, "lifetime_ps": 170, "percent_of_heat": 5.1}, {"branch": 1, "at": "q = (1/11, 0, 0)", "equivalent_wavevectors": 4, "frequency_cm-1": 13, "speed_km_per_s": 2.4, "lifetime_ps": 290, "percent_of_heat": 4.6}, {"branch": 2, "at": "q = (1/11, 0, 0)", "equivalent_wavevectors": 4, "frequency_cm-1": 13, "speed_km_per_s": 2.4, "lifetime_ps": 270, "percent_of_heat": 4.4}, {"branch": 3, "at": "q = (1/11, 0, 1/5)", "equivalent_wavevectors": 8, "frequency_cm-1": 33, "speed_km_per_s": 4.0, "lifetime_ps": 48, "percent_of_heat": 4.0}, {"branch": 3, "at": "q = (0, 0, 1/5)", "equivalent_wavevectors": 2, "frequency_cm-1": 22, "speed_km_per_s": 3.9, "lifetime_ps": 130, "percent_of_heat": 3.1}, {"branch": 2, "at": "q = (1/11, 1/11, 0)", "equivalent_wavevectors": 4, "frequency_cm-1": 18, "speed_km_per_s": 2.4, "lifetime_ps": 210, "percent_of_heat": 3.0}, {"branch": 2, "at": "q = (1/11, 1/11, 1/5)", "equivalent_wavevectors": 8, "frequency_cm-1": 18, "speed_km_per_s": 1.9, "lifetime_ps": 190, "percent_of_heat": 3.0}], "heat_capacity_weighted_anharmonic_linewidth_percent_of_frequency": 2.4, "cubic_forces_at_classical_thermal_displacements_percent_of_harmonic": 23, "four_phonon_percent_of_heat_carrying_phonons_scattering": 15, "tunnelling_percent_of_conductivity": 2}, "ground_state": {"method": "r²SCAN", "program": "dft", "energy_above_hull_meV_per_atom": 21, "magnetic_order": "none"}, "notes_on_the_results": {"notes": ["The conductivity would be 19% higher without four-phonon scattering, and unchanged in the relaxation-time approximation.", "Our own correction for the longest sound waves, which phono3py's mesh samples poorly, gives 18% of the conductivity.", "Tunnelling isn't calculated again for the mean values without four-phonon scattering, with one isotope of each element and in grains, but is held at 0.09 W/(m K).", "By the fitted force constants, the lowest optical mode at Γ is 59 cm⁻¹, moving the atoms mostly perpendicular to c, with 53% of its kinetic energy on Cu (28% on Cu1 and 25% on Cu2) and 38% on Se; and the lowest mode of the waves that double the cell, at q = (1/2, 1/2, 0), is 43 cm⁻¹, with 45% of its kinetic energy on Se, 42% on Cu (21% on Cu1 and 20% on Cu2) and 12% on Sn.", "A separate calculation of its harmonic spectrum, by frozen waves, found no imaginary mode at its own wavevectors."]}, "run_times": {"this_property": ["Drawing of randomly displaced supercells: 2 s on 4 vCPUs (Intel Xeon).", "r²SCAN single point, 109 runs: from 34 s (24 atoms, 32 k-points) to 7.2 min (40 atoms, 60 k-points) on 4 vCPUs, summing to 2.9 h.", "r²SCAN single point, 48 runs: from 13 s (24 atoms, 40 k-points) to 3.4 min (40 atoms, 60 k-points) on 16 vCPUs, summing to 28 min.", "r²SCAN single point, 25 runs: from 3 s (40 atoms, 3×3×3 k-mesh) to 4 s (40 atoms, 30 k-points) on one H100 GPU, summing to 89 s.", "phono3py and FourPhonon, phonon Boltzmann transport with three-phonon scattering and randomly sampled four-phonon processes, after a fit of force constants to given forces (8 atoms, 1,210 three-phonon q-points): 4.0 min on 16 vCPUs (Intel Xeon).", "Together these used 20 vCPU-hours and 89 s of an H100."]}}